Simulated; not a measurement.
{"formula": "TlIrBr6", "space_group": "C2/m", "property": "lattice thermal conductivity", "of": {"temperature_K": 300}, "method": {"name": "the phonons' Boltzmann equation by relaxation times, with three-phonon and isotope scattering, and wave-like tunnelling between branches, on forces from r²SCAN+rVV10", "program": "The DFT code and phono3py 4.13, with our own scripts for the force constants", "known_error": "In our tests near 300 K, some in PBEsol, crystals that were too anharmonic for this method or had imaginary modes came out at 0.3 to 4 times the measured value."}, "notes": ["The crystal is taken as perfectly ordered, and any mixing of its elements on one kind of site, as in a solid solution, would usually lower the conductivity, and greatly if their masses differ widely.", "An element's sites are numbered in the order in which the structure lists them.", "Wavevectors q are in the reciprocal axes of the conventional cell.", "The vibrations are calculated without spin–orbit coupling, which can shift them with such heavy atoms."], "caution": "Some of these results are doubtful; see the notes after them.", "structure": {"cell": {"a": 8.193, "b": 9.98, "c": 7.038, "beta": 112.67}, "sites": [["Tl", "2a", 0, 0, 0], ["Ir", "2c", 0, 0, 0.5], ["Br", "4i", 0.2649, 0, 0.4105], ["Br", "8j", 0.1264, 0.1726, 0.7711]], "relaxed_in": "r²SCAN+rVV10", "starting_structure": "a calculated one from the Alexandria database"}, "values": {"conductivity_W_per_m_K": null}, "ground_state": {"method": "r²SCAN+rVV10", "program": "dft", "energy_above_hull_meV_per_atom": 53, "magnetic_order": "none"}, "notes_on_the_results": {"notes": ["The conductivity isn't settled, since the fitted force constants give imaginary phonons, among them one of 7i cm⁻¹ at q = (0, 1/2, 0) (in the Brillouin zone of C2/m), with 79% of its kinetic energy on Br (54% on Br2 and 25% on Br1), 11% on Tl and 10% on Ir, which may be the fit's error or a real instability.", "With the imaginary modes simply left out, phono3py gives 0.46 W/(m K) at 300 K, as a mean over directions, with principal values from 0.16 to 1.1. That is by relaxation times and tunnelling, and without four-phonon scattering. It may be far off, and counts as no value. In our test in DFT, five real crystals with modes of up to 110i cm⁻¹ came out at 0.3 to 1.9 times their measured conductivities.", "Its harmonic spectrum, by frozen waves, leaves it unsettled whether any mode is imaginary. The lowest came out at 5i cm⁻¹ at q = (0, 1/2, 0).", "The remaining notes are on the crystal's structure and ground state.", "In our tests on compounds of Rh, Ir, Pd, Pt or Au with oxygen or a halogen, so narrow a gap in r²SCAN+rVV10 was typically 45 to 65% narrower than HSE06's, which may itself be too wide."]}, "run_times": {"this_property": ["Drawing of randomly displaced supercells: 1 s on 4 vCPUs (Intel Xeon).", "r²SCAN+rVV10 single point, 152 runs: from 4 s (24 atoms, 12 k-points) to 22 s (40 atoms, 9 k-points) on 16 vCPUs, summing to 24 min.", "r²SCAN+rVV10 single point, 30 runs (24 atoms): from 9 s (6 k-points) to 41 s (2×2×2 k-mesh) on 4 vCPUs, summing to 11 min.", "r²SCAN DFPT permittivity and Born charges with their ground state (8 atoms, 100 k-points, further k-points of its own for the field's response): 42 s on 16 vCPUs (Intel Xeon).", "phono3py, harmonic phonons, after a fit of force constants to given forces (8 atoms, 1,386 q-points): 49 s on 16 vCPUs (AMD EPYC).", "phono3py, phonon Boltzmann transport by relaxation times with three-phonon scattering, after a fit of force constants to given forces (8 atoms, 1,386 q-points): 4.7 min on 16 vCPUs (AMD EPYC).", "Together these used 8.9 vCPU-hours."]}}